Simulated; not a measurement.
{"formula": "Ru2HfSn", "space_group": "Fm-3m", "property": "Raman spectrum", "method": {"name": "harmonic modes at Γ, from force constants by perturbation theory in r²SCAN", "program": "The DFT code, with our own scripts for the modes and their symmetries", "known_error": "In our tests on 8 metals, half of 23 measured Raman lines were met within 2.1%, but three were 13 to 15% off."}, "notes": ["The lines' areas aren't calculated.", "The k-points can move a metal's low modes far: in our tests a denser mesh raised one by half in one metal, and made a large imaginary one real in another.", "The values leave out spin–orbit coupling."], "caution": "Some of these results are doubtful; see the notes after them.", "structure": {"cell": {"a": 6.403}, "sites": [["Ru", "8c", 0.25, 0.25, 0.25], ["Hf", "4a", 0, 0, 0], ["Sn", "4b", 0.5, 0.5, 0.5]], "relaxed_in": "r²SCAN", "starting_structure": "a calculated one from the Open Quantum Materials Database"}, "values": {"lines_allowed_by_symmetry": 1, "strongest_line_cm-1": 222, "strongest_line_percent_of_area": null, "strongest_line_efficiency_1e-9_per_cm_per_sr": null, "total_efficiency_1e-9_per_cm_per_sr": null, "lines": [{"frequency_cm-1": 222, "symmetry": "T2g", "kinetic_energy_and_motion": "Ru 100%"}], "optical_modes_by_where_symmetry_allows_them": {"Raman": "T2g", "infrared": "2T1u"}}, "ground_state": {"method": "r²SCAN", "program": "dft", "energy_above_hull_meV_per_atom": 0, "magnetic_order": "none"}, "notes_on_the_results": {"notes": ["In r²SCAN the crystal has no gap, so any laser would be in resonance.", "A separate calculation of its harmonic spectrum, by frozen waves, found no imaginary mode at its own wavevectors.", "The remaining notes are on the crystal's structure and ground state.", "The ground state's bands, in r²SCAN, touch or overlap only slightly, and that functional can close a real gap."]}, "run_times": {"this_property": ["r²SCAN DFPT Γ-point phonons with their ground state (4 atoms, 15×15×15 k-mesh): 3.8 min on 16 vCPUs (Intel Xeon)."]}}